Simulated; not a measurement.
{"film": "amorphous In–Ga–Zn oxide (In:Ga:Zn = 3:2:1)", "defect": "an oxygen vacancy", "method": "Plane-wave PAW DFT in VASP 6.6.1, with the potentials In_d, Ga_d_GW, Zn, O and H, at 450 eV, in a periodic amorphous cell of about 72 metal atoms, made self-consistent at the one k-point (¼, ¼, ¼). Each run begins with a rough one in PBEsol, which in a charged cell gives a BRMIX warning, as it starts from neutral atoms. Every run is a single point at a structure that r²SCAN relaxed in our DFT code, in a cell that a learned potential had quenched. A defect's structure is a minimum from a search about one site. It needn't be the lowest there, nor its charge the stable one. The cell has one defect for about 100 O, and a uniform background cancels any charge. Its O are matched to the perfect film's by the least movement, which also names any vacant site, and a distance from the defect is from the nearest of that site and its H. r²SCAN and LAK are meta-GGAs, and HSE06 is a screened hybrid. A quadrupole coupling, as NMR sees it, is C_Q = eQV_zz/h, where V_zz is the largest principal value in size of the electric field gradient at the nucleus, with the atoms at rest and no spin. η is that tensor's asymmetry, from 0 to 1, and near 1 the sign of C_Q means little. Q is 2.85783 for ²H, −25.58 for ¹⁷O, 772 for ¹¹⁵In, 107 for ⁷¹Ga and 122 for ⁶⁷Zn, in mb (Pyykkö, Mol. Phys. 116, 1328, 2018), the last good to 8%. The cores are frozen, so their polarisation is left out. The atoms described are any H, any hydroxyl's O, the nearest metal to any H on metal and, where electrons are trapped, the nearby metal or pair of metals whose spheres gain most s electrons in r²SCAN. Beside an H, those must also match the metals that hold the electrons in our DFT code. If that leaves no O or no metal, the most changed one is added, which is that within 4 Å whose 1s level the defect moves most, up or down. In, Ga and Zn count as bonded to O within 2.65, 2.35 and 2.5 Å, and to H within 2.45, 2.2 and 2.25, and H to O within 1.3.", "film's_making": "The film is modelled by 8 cubic, periodic and stoichiometric cells of 174 atoms, with no surface and no hydrogen of their own. A learned potential cooled each from a melt, at 10 K/ps from 1,900 to 700 K, at no pressure. r²SCAN relaxed the cells to zero pressure, though a cube keeps a shear stress of about 1 GPa, and aged them: it put a vacancy (neutral, and +2) or a proton at each O, or a hydride beside each metal atom, relaxed, undid that and relaxed again, and kept any form that was over 0.04 eV lower with no O–O or metal–metal bond. A wider search can still find lower ones. A sputtered or ALD film isn't made so, and its structure may differ.", "known_errors": "Against PySCF's r²SCAN with all electrons in 11 small molecules, the gradients at In, Ga and Zn were on average 10 to 12% too small with the usual potentials, and 2 to 4% with semicore ones, which free the next s and p shells. With either they were about 4% too small at O, and 3% too large at H. In four cells of amorphous InGaZnO₄, semicore potentials raised In's by 10%, Ga's by 9% and Zn's by 4%. No value here is corrected for that. In five defects' cells with the usual potentials, a cutoff of 600 eV or four k-points moved an element's in r²SCAN by under 1% on average. No larger cell was tried, and no second code has repeated a film.", "lab_check": "Against seven measured couplings of Zn, Ga and O in crystalline oxides and hydroxides, r²SCAN's median miss was 20%, which misses our bar of 15%, LAK's 20% and HSE06's 18%. r²SCAN's were 20 to 26% too small at three Ga, 43% at the one Zn, and up to 17% too large at three O. With semicore potentials, which we tried afterwards, its median miss was 18%. We found none at In or H, or in a film.", "series": "Quadrupole couplings: oxygen vacancies in amorphous In–Ga–Zn oxide (In:Ga:Zn = 3:2:1)", "cell": {"name": "cell 7, site 76", "atoms_with_no_defect": "In36 Ga24 Zn12 O102", "side_Å": 13.07, "film's_density_g/cm³": 6.15}, "charge": "+2", "metals_about_the_vacant_site_in_the_perfect_film": "In4", "atoms_within_4_Å_of_the_defect_or_described_below,_by_their_numbers_in_this_cell,_xyz_in_Å": "the vacant site: 0.00 0.00 0.00; O 88: 1.22 -1.13 0.66; In 34: 2.02 0.77 0.61; In 12: -2.25 0.38 0.64; In 0: -0.13 1.16 -2.16; O 83: 1.84 0.41 -1.62; In 14: 1.09 -1.88 -1.24; O 154: -0.52 -1.01 -2.34; O 133: -1.44 -0.53 2.26; O 99: -2.13 1.24 -1.23; In 27: 0.54 -1.19 2.69; O 135: 1.31 2.67 0.78; O 123: 1.31 0.85 2.73; O 115: -3.14 -1.26 -0.42; O 147: -0.36 -3.37 -0.68; O 140: -0.18 3.15 -1.80; Ga 48: 0.60 2.81 2.47; In 32: -2.02 -2.68 -1.79; O 76: -1.10 2.28 2.92", "nuclei": [{"nucleus": "¹⁷O of atom 99", "is": "the most changed O within 4 Å", "neighbours_(and_how_many_O_each_metal_has)": "In at 2.06 Å (4 O), In at 2.21 Å (5 O), In at 2.21 Å (6 O), In at 2.37 Å (6 O)", "from_the_defect_Å": 2.76, "in_the_perfect_film": "In at 2.16 Å (6 O), In at 2.16 Å (5 O), In at 2.18 Å (5 O), In at 2.24 Å (6 O)", "moved_from_there_Å": 0.15, "in_the_perfect_film_in_r²SCAN": {"C_Q_MHz": 1.14, "η": 0.08}, "C_Q_MHz": {"r²SCAN": -2.95, "LAK": -2.88, "HSE06": -3.0}, "η": {"r²SCAN": 0.53, "LAK": 0.51, "HSE06": 0.56}}, {"nucleus": "¹¹⁵In of atom 12", "is": "the most changed metal within 4 Å", "neighbours": "O at 2.02, 2.03, 2.06 and 2.14 Å; nearest metal In at 3.22 Å", "from_the_defect_Å": 2.37, "in_the_perfect_film": "O at 2.09, 2.10, 2.11, 2.16 and 2.17 Å; nearest metal In at 3.25 Å", "moved_from_there_Å": 0.28, "in_the_perfect_film_in_r²SCAN": {"C_Q_MHz": 290, "η": 0.11}, "C_Q_MHz": {"r²SCAN": 311, "LAK": 307, "HSE06": 330}, "η": {"r²SCAN": 0.85, "LAK": 0.85, "HSE06": 0.87}}], "other_atoms_within_4_Å": {"columns": "the atom (and its neighbours), its distance from the defect in Å, C_Q in MHz in the perfect film in r²SCAN, the same here in r²SCAN, LAK and HSE06, and η here in r²SCAN", "rows": ["O 88 (In3) 1.79 4.12 4.52 3.98 4.90 0.72", "In 34 (5 O, was 6 O) 2.24 224 257 255 272 0.61", "In 0 (5 O, was 6 O) 2.45 -173 -257 -255 -276 0.54", "O 83 (In4) 2.48 -2.95 -3.07 -2.85 -3.28 0.54", "In 14 (5 O, was 6 O) 2.50 -232 -294 -290 -314 0.07", "O 154 (In3Ga) 2.60 3.10 3.47 3.24 3.64 0.19", "O 133 (In4) 2.73 -2.22 3.69 3.50 3.86 0.74", "In 27 (6 O, was 5 O) 2.99 454 232 230 242 0.59", "O 135 (InGaZn) 3.07 4.65 4.07 3.77 4.29 0.76", "O 123 (In3Ga) 3.15 -3.01 -1.98 -1.82 -2.12 0.53", "O 115 (In4) 3.41 -2.41 -1.87 -1.80 1.92 0.97", "O 147 (In4) 3.46 -1.90 -2.38 -2.25 -2.51 0.77", "O 140 (In2Ga) 3.63 5.16 5.37 5.01 5.62 0.91", "Ga 48 (5 O) 3.79 -23.0 -16.0 -16.0 -16.6 0.75", "In 32 (6 O) 3.81 169 128 125 133 0.97", "O 76 (In2Ga) 3.86 5.20 4.86 4.50 5.14 0.17"]}, "run_times": ["r²SCAN ground state, with core levels and field gradients, in VASP, 2 runs (173 to 174 atoms): 408 to 1,096 s each on 16 vCPUs (AMD EPYC, Intel Xeon).", "LAK ground state, with core levels and field gradients, in VASP (173 atoms): 585 s on 16 vCPUs (AMD EPYC).", "HSE06 ground state, with core levels and field gradients, in VASP (173 atoms): 3,775 s on 16 vCPUs (AMD EPYC)."]}